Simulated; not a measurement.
{"formula": "TaCrZn", "space_group": "R-3m", "property": "electric field gradients and quadrupole couplings", "method": {"name": "r²SCAN", "program": "dft", "known_error": "In our tests on 74 crystals, none a known magnet or with a U, 83 quadrupole couplings lay typically 10% from the measured ones, but small ones can be far off, and in four salts with nearly degenerate d orbitals Fe's Mössbauer splittings were mostly 1.6 to 3 times too large."}, "notes": ["The gradients are for atoms at rest. Vzz is the tensor's principal value of largest size. A coupling is the size of eQVzz/h, for the isotope's tabulated quadrupole moment Q (Stone, IAEA, INDC(NDS)-0833, 2021). A site's number counts its element's sites in the structure's order.", "Spin–orbit coupling is left out, which can move the gradients at and beside Ta. In our tests it moved some heavy elements' by next to nothing, and Bi's in Bi₂Se₃ by over half.", "The gradients are those of the magnetic state, whose order, uneven filling of the orbitals or slight distortion can give a site a gradient or an asymmetry that the structure's symmetry forbids. Where it makes a site's atoms differ, the largest is given. An NQR line leaves out the hyperfine field of that order, which would split it.", "The remaining notes are on the crystal's structure and ground state.", "r²SCAN puts the magnetic metals Cr, Fe and Co too low in energy beside many of their compounds, so one that has been made can seem unstable, most of all where that element is among its competing phases.", "r²SCAN can give a metal moments that are too large, or that the real one lacks, and can choose the wrong order.", "r²SCAN's large moments on Cr made several metals' volumes over 5% too large in our tests."], "structure": {"cell": {"a": 4.96, "c": 36.427}, "sites": [["Ta", "6c", 0, 0, 0.233], ["Ta", "6c", 0, 0, 0.3209], ["Ta", "6c", 0, 0, 0.4603], ["Cr", "3a", 0, 0, 0], ["Cr", "6c", 0, 0, 0.116], ["Cr", "9d", 0.5, 0, 0.5], ["Zn", "18h", 0.1639, 0.8361, 0.6093]], "relaxed_in": "r²SCAN", "starting_structure": "a calculated one from the Alexandria database"}, "values": {"sites": {"Ta1": {"Vzz_1e21_V_per_m2": -6.23, "asymmetry": 0.0, "isotope": "181Ta", "quadrupole_coupling_size_MHz": 477, "highest_NQR_line_MHz": 102}, "Ta2": {"Vzz_1e21_V_per_m2": 8.73, "asymmetry": 0.0, "isotope": "181Ta", "quadrupole_coupling_size_MHz": 669, "highest_NQR_line_MHz": 143}, "Ta3": {"Vzz_1e21_V_per_m2": 15.2, "asymmetry": 0.0, "isotope": "181Ta", "quadrupole_coupling_size_MHz": 1161, "highest_NQR_line_MHz": 249}, "Cr1": {"Vzz_1e21_V_per_m2": 2.27, "asymmetry": 0.0, "isotope": "53Cr", "quadrupole_coupling_size_MHz": 8.25, "highest_NQR_line_MHz": 4.13}, "Cr2": {"Vzz_1e21_V_per_m2": 1.08, "asymmetry": 0.0, "isotope": "53Cr", "quadrupole_coupling_size_MHz": 3.93, "highest_NQR_line_MHz": 1.97}, "Cr3": {"Vzz_1e21_V_per_m2": -2.74, "asymmetry": 0.11, "isotope": "53Cr", "quadrupole_coupling_size_MHz": 9.94, "highest_NQR_line_MHz": 4.98}, "Zn": {"Vzz_1e21_V_per_m2": -2.2, "asymmetry": 0.43, "Vzz_axis": "along c", "isotope": "67Zn", "quadrupole_coupling_size_MHz": 6.49, "highest_NQR_line_MHz": 1.88}}}, "ground_state": {"method": "r²SCAN", "program": "dft", "energy_above_hull_meV_per_atom": 96, "magnetic_order": "ferrimagnetic"}, "notes_on_the_results": {"notes": ["At Ta1, Ta2, Ta3, Cr1, Cr2 and Cr3, a coarser mesh of k-points may change the gradient by up to a quarter, or by 0.04 × 10²¹ V/m² where it is small."]}, "run_times": {"this_property": ["r²SCAN single point with electric field gradients, 2 runs (18 atoms, spin-polarised): 32 s (432 k-points) and 2.4 min (784 k-points) on 16 vCPUs."]}}